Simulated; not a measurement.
{"formula": "LaSc2Co", "space_group": "P4/mmm", "property": "relaxed structure and formation energy", "method": {"name": "r²SCAN", "program": "dft", "known_error": "On magnetic metals in our tests, it missed measured formation enthalpies by 0.08 eV per atom and volumes by 2% on average. Its competing phases and elements may have used any of our builds. Put on one zero, their energies agreed within 0.13 meV per atom in nine of ten, but about one magnetic run in fifty ended in another state."}, "notes": ["A learned potential took the relaxation's first steps, and DFT finished it. No distortion of lower symmetry was looked for, except any that an order of spins or orbitals brings, so the crystal may be unstable against one.", "The hull is built from a list of measured and predicted phases of these elements, in the same method. Most of those were relaxed by a learned potential and then loosely by DFT, which in a few left the potential's cell as it was.", "In our tests the cohesive energies of 22 transition metals missed by 0.4 eV per atom on average, and a compound carries its elements' errors in proportion.", "The states at the Fermi level are averaged over about 0.1 eV.", "The formation energy is relative to double hcp La, hcp Sc (ferromagnetic in r²SCAN, unlike the real metal; the moments lower that metal by about 40 meV per Sc atom) and ferromagnetic fcc Co (lower in r²SCAN than its usual form).", "Our list of phases has no other structure of this formula, so none was compared.", "r²SCAN puts the magnetic metals Cr, Fe and Co too low in energy beside many of their compounds, so one that has been made can seem unstable, most of all where that element is among its competing phases. In our tests, the formation energies of CoSb, Co₂P, Zr₂Co, HfCo₂, FeGe, FeSi and Cr₃Si lay about 0.1 to 0.2 eV per atom above measured ones, but those of Pt's alloys with Cr or Fe (CrPt₃, FePt, FePt₃ and Fe₃Pt) lay about as far below.", "r²SCAN can give a metal moments that are too large, or that the real one lacks, and can choose the wrong order."], "structure": {"cell": {"a": 3.246, "c": 8.752}, "sites": [["La", "1a", 0, 0, 0], ["Sc", "2h", 0.5, 0.5, 0.3296], ["Co", "1b", 0, 0, 0.5]], "relaxed_in": "r²SCAN", "before_relaxation": {"source": "a calculated one from the Alexandria database", "space_group": "P4/mmm", "cell": {"a": 3.233, "c": 8.625}, "sites": [["La", "1a", 0, 0, 0], ["Sc", "2h", 0.5, 0.5, 0.3275], ["Co", "1b", 0, 0, 0.5]]}}, "values": {"formation_energy_eV_per_atom": -0.118, "energy_above_hull_meV_per_atom": 29, "cohesive_energy_eV_per_atom": 4.3, "band_gap_eV": 0.0, "states_at_fermi_level_per_eV_per_atom": 0.86, "unenhanced_sommerfeld_coefficient_mJ_per_K2_per_mol_of_atoms": 2.04, "density_g_per_cm3": 5.18, "volume_Å3_per_atom": 23.06, "magnetic_order": "ferrimagnetic", "kind_of_order_is_decided_in_this_method": true, "net_moment_μB_per_formula_unit": 0.27, "dimensions_of_bonding": 3, "is_polar": false, "nearest_neighbours_Å": {"Sc–Co": 2.74, "La–La": 3.25}, "neighbours": {"La": "4 La at 3.25 Å and 8 Sc at 3.69 Å [distorted cuboctahedron]", "Sc": "4 Co at 2.74 Å, 5 Sc (1 at 2.98 and 4 at 3.25 Å) and 4 La at 3.69 Å", "Co": "8 Sc at 2.74 Å [cube]"}, "shortest_distances_of_other_pairs_Å": {"Co–Co": 3.25}, "lowest_mixture_of_other_formulas": [{"formula": "ScCo", "space_group": "Pm-3m", "share_of_atoms": 0.5, "formation_energy_eV_per_atom": -0.295, "structure_is_from": "the Materials Project"}, {"formula": "La", "share_of_atoms": 0.25}, {"formula": "Sc", "share_of_atoms": 0.25}], "energy_above_that_mixture_meV_per_atom": 29}, "run_times": {"relaxation_and_ground_state": ["The learned potential PET-OMat, first guess at the structure, which DFT may not use (4 atoms): 7 s on 4 vCPUs (Intel Xeon).", "r²SCAN single point, 10 runs: from 5 s (4 atoms, 432 k-points, light settings) to 26 s (8 atoms, 288 k-points, spin-polarised, light settings) on 4 vCPUs (AMD EPYC), summing to 2.2 min.", "r²SCAN single point, 4 runs (spin-polarised): from 10 s (16 atoms, 108 k-points, light settings) to 64 s (16 atoms, 578 k-points) on 16 vCPUs (AMD EPYC), summing to 1.8 min.", "r²SCAN relaxation (4 atoms, 384 k-points, spin-polarised, 5 steps): 17 s on 4 vCPUs (AMD EPYC).", "r²SCAN relaxation, 2 runs (4 atoms, spin-polarised, 4 steps): 18 s (2,250 k-points) and 20 s (2,312 k-points) on 16 vCPUs (AMD EPYC).", "r²SCAN single point with band energies (4 atoms, 2,312 k-points, bands at 234 k-points, spin-polarised): 25 s on 16 vCPUs (AMD EPYC).", "Together these used 56 vCPU-minutes."]}}